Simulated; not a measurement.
{"formula": "KMgAs", "space_group": "P4/nmm", "property": "orbital make-up of the electronic states", "method": {"name": "r²SCAN+rVV10, with Löwdin's projections of the states", "program": "our DFT code", "known_error": "In our tests on 61 crystals, our DFT code and VASP agreed within 0.05 eV on a centre and 1 point on a share nine times in ten, but another choice of orbitals often changes a share by 10 to 60% of itself, and typically moves a centre by 0.1 eV, or by 0.3 for an early metal's d and 0.7 for a metal's p."}, "notes": ["Our DFT code projects the states on free atoms' orbitals, made orthogonal by Löwdin's method, and our own script averages over energy, so counts and shares are approximate.", "A shell's centre is the mean energy of the middle 80% of its filled states, over all its element's atoms, and its marks are the means around their 10% and 90% points. Its count includes its share of the bonds, so a formally empty shell has one too.", "Energies are from the valence-band top, and states are counted down to −17 eV. A shell may have gaps between its marks, so its centre is a mean and needn't be a level. Weight in a distant band can pull a mark far out, and the centre too.", "The shares of the highest filled and the lowest empty state are means over any states that are degenerate with them. Those within 0.3 eV can differ, since a flatter band nearby can outweigh that state.", "The remaining notes are on the crystal's structure and ground state.", "The gap in r²SCAN+rVV10 is typically 20 to 30% too narrow, by our tests."], "caution": "Some of these results are doubtful; see the notes after them.", "structure": {"origin_choice": 2, "cell": {"a": 4.531, "c": 7.699}, "sites": [["K", "2c", 0.25, 0.25, 0.3595], ["Mg", "2a", 0.75, 0.25, 0], ["As", "2c", 0.25, 0.25, 0.8081]], "relaxed_in": "r²SCAN+rVV10", "starting_structure": "a calculated one from the Materials Project"}, "values": {"filled_shells": {"K 3p": {"electrons_per_atom": 6.0, "centre_eV": -14.38, "lower_mark_eV": -14.5, "upper_mark_eV": -14.3}, "As 4s": {"electrons_per_atom": 1.8, "centre_eV": -9.55, "lower_mark_eV": -10.0, "upper_mark_eV": -7.7}, "As 4p": {"electrons_per_atom": 4.9, "centre_eV": -1.4, "lower_mark_eV": -3.0, "upper_mark_eV": -0.4}}, "shares_within_0.3_eV_of_the_valence_band_top_percent": {"As 4p": 95, "the rest": 5}, "shares_within_0.3_eV_of_the_conduction_band_bottom_percent": {"As 4s": 31, "As 4p": 7, "the rest": 62}, "shares_of_the_highest_filled_state_percent": {"As 4p": 97, "the rest": 3}, "shares_of_the_lowest_empty_state_percent": {"As 4s": 35, "the rest": 65}}, "ground_state": {"method": "r²SCAN+rVV10", "program": "our DFT code", "energy_above_hull_meV_per_atom": 0, "magnetic_order": "none"}, "notes_on_the_results": {"notes": ["The highest energy at which K 3p holds most of the states is −14.27 eV, and the next band begins 3.95 eV above that.", "The rest of the states lies in shells that aren't named, such as most elements' outer s, or in no orbital, as between the atoms. At the conduction-band bottom it is so large that the named shells are a poor description. Most metals' empty p shells aren't projected on, so their neighbours' counts and shares take in part of that weight."]}, "run_times": {"this_property": ["Our DFT code, r²SCAN+rVV10 single point with density of states (6 atoms, 144 k-points, 1,152-point k-mesh for the density of states): 7 s on 16 vCPUs (AMD EPYC)."]}}